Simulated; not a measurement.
{"molecule": "InMe(OiPr)", "what": "The cross section and rate for the ionisation of isopropoxo(methyl)indium by electrons, with its polarisability, in the gas", "formula": "C4H10InO", "ligands": {"Me": "methyl", "OiPr": "isopropoxo"}, "about": "Each species is calculated as one molecule in vacuum, in its lowest form found. Molecules are chosen to fill series, and some have never been made.", "series": ["The ions of MMe(OiPr), in the gas", "The ions of In(OiPr)X, in the gas", "The ions of InMeX, in the gas", "The ions of InMeₙ(OiPr), in the gas", "The ions of InMe₂₋ₙ(OiPr)ₙ, in the gas"], "method": {"structure": "The lowest form found of the neutral, a doublet, from starts that the learned potential OrbMol-v2 proposed. It was relaxed in ωB97X-D3(BJ), in PySCF.", "cross_section": "The binary-encounter-Bethe (BEB) model of Kim and Rudd (Phys. Rev. A 50, 3954), a formula with no fitted constant, on the binding and kinetic energies of Hartree–Fock orbitals from PySCF 2.15.1. Those are in def2-TZVP. The level with the largest share (99%) of the orbital that ωB97X-D3(BJ)'s ion lacks is moved to ωB97M-V's vertical ionisation energy, as is any that lies above that, and the others keep Hartree–Fock's energies, which are often too deep. The rates depend strongly on those levels, so they're rougher than the peak. It's the total over all the ions that a collision gives, but leaves out excitation followed by autoionisation. Orbitals of like energies are listed together. Atoms beyond Ne have that basis uncontracted, and SBKJC core potentials, after Huo and Kim (Chem. Phys. Lett. 319, 576). Ionisation from those cores is left out.", "on_G₀W₀'s_levels": "The same sum, on ωB97X-D3(BJ)'s orbitals in that basis, with their binding energies from PySCF's G₀W₀ (density-fitted, by analytic continuation), and with no level moved. Each estimates a band of the photoelectron spectrum, without spin–orbit coupling, though beyond about 20 eV a real band often breaks up into satellites. Levels that DFT puts deeper than 40 eV only keep DFT's energies, and are marked so. A level's make-up is Löwdin's, in the free atoms' orbitals. Each spin has levels of its own, which only roughly stand for the ion's multiplets.", "dipole_and_polarisability": "ωB97M-V without its VV10 term, in PySCF, with all electrons in x2c-TZVPPall and diffuse functions. The polarisability is the electronic part alone, from the dipole in small static fields."}, "checks_against_measurements": ["On 13 measured peak cross sections of main-group molecules (etchants, CO2 and halides of Si, Ga, Ge and Sn), BEB on Hartree–Fock's levels is off by a mean of 1.54 Å² (20.6%), and it misses the limits that were set beforehand (20% in values, 50% in their differences, and 85% of those with the right sign). Its mean signed error is -9.8%, and its largest is 3.71 Å². Its differences between related molecules are 38% off, and 10 of the 11 that are clearly not zero have the right sign. On those 13, BEB on G₀W₀'s levels is off by 22.7%, and misses the limits too. On 7 more (alcohols, oxides of nitrogen and C2H2), which are too few to judge, the two are off by 12.5% and 20.6%, or 16.1% and 19.5% with a rough value for SiMe4.", "The rates, and the cross sections away from the peak, aren't checked.", "On 240 measured photoelectron bands up to 20 eV, of 50 small closed-shell molecules with no metal (matched in order), G₀W₀ is off by a mean of 0.24 eV (1.6%) and at most 1.0 eV, which passes the limit of 3% that was set beforehand. On 58 measured first bands of closed shells, many with heavy atoms, G₀W₀ is off by a mean of 0.15 eV (1.3%) and at most 0.5 eV, which passes the limit of 3% that was set beforehand. Radicals' aren't checked.", "On 16 measured polarisabilities (of hydrides, halides, three metallocenes and OsO4), ωB97M-V is off by a mean of 0.31 Å³ (3.6%), which passes the limit of 6% that was set beforehand, as do its trends. It had no case like this one, so this counts as unchecked."], "vertical_ionisation_energy_eV": {"ωB97M-V": 7.33, "PBE0-D3(BJ)": 7.25, "r²SCAN-D4": 7.22, "B2GP-PLYP-D3(BJ)": 7.22, "CCSD(T)": 7.24}, "Hartree–Fock_orbitals_[binding_eV,kinetic_eV,electrons]": [[7.9, 26.4, 1, "moved to the ionisation energy"], [10.0, 38.4, 1], [10.8, 54.6, 2], [11.2, 42.1, 2], [12.4, 35.6, 1], [13.4, 34.8, 4], [14.2, 37.2, 1], [14.4, 26.8, 2], [14.6, 34.6, 1], [14.9, 25.9, 4], [15.7, 33.2, 2], [16.2, 35.3, 2], [17.1, 30.2, 2], [20.9, 40.1, 2], [24.4, 38.4, 1], [25.0, 43.0, 1], [25.1, 35.1, 2], [27.1, 82.2, 2], [27.7, 121.0, 7], [28.0, 112.8, 1], [28.2, 79.2, 2], [34.9, 67.8, 2], [97.1, 89.6, 6], [144.4, 59.7, 2], [305.4, 436.0, 8], [557.7, 794.5, 2]], "BEB_cross_section_Å²": {"8 eV": 0.104, "10 eV": 0.421, "12 eV": 0.964, "15 eV": 2.31, "20 eV": 5.81, "30 eV": 10.9, "50 eV": 15.4, "70 eV": 16.5, "100 eV": 16.3, "200 eV": 13.3, "500 eV": 8.0, "1000 eV": 4.92}, "its_peak": {"eV": 78, "Å²": 16.6}, "BEB_rate_coefficient_for_Maxwellian_electrons_m³_per_s": {"kT = 2 eV": {"value": 6.1e-16, "with_the_methods'_highest_and_lowest_ionisation_energies": [6.1e-16, 6.4e-16]}, "kT = 3 eV": {"value": 3.8e-15, "with_the_methods'_highest_and_lowest_ionisation_energies": [3.8e-15, 3.9e-15]}, "kT = 5 eV": {"value": 2.2e-14, "with_the_methods'_highest_and_lowest_ionisation_energies": [2.2e-14, 2.2e-14]}, "kT = 10 eV": {"value": 1.1e-13, "with_the_methods'_highest_and_lowest_ionisation_energies": [1.1e-13, 1.1e-13]}}, "on_G₀W₀'s_levels": {"G₀W₀_levels_[binding_eV,kinetic_eV,electrons,make-up]": [[7.5, 31.2, 1, "31% In 5s, 25% In 5p"], [9.3, 47.3, 1, "48% O 2p, 28% C 2p"], [9.4, 57.5, 2, "72% O 2p"], [9.9, 47.3, 1, "44% O 2p, 31% C 2p"], [10.8, 37.9, 1, "41% C 2p, 24% In 5s"], [11.5, 39.7, 1, "43% C 2p, 21% O 2p"], [12.5, 34.1, 4, "53% C 2p, 34% H 1s"], [13.5, 33.4, 2, "44% C 2p, 23% H 1s"], [13.7, 27.7, 2, "58% C 2p, 38% H 1s"], [14.0, 26.6, 4, "58% C 2p, 37% H 1s"], [14.4, 32.4, 2, "64% C 2p, 20% H 1s"], [15.0, 36.6, 2, "48% C 2p, 22% O 2p"], [15.7, 30.5, 2, "59% C 2p, 22% H 1s"], [18.7, 41.5, 2, "26% C 2p, 26% H 1s"], [21.7, 46.3, 2, "44% C 2s, 35% H 1s"], [22.2, 36.2, 2, "48% C 2s, 33% H 1s"], [23.6, 99.6, 2, "68% In 4d"], [24.2, 116.7, 8, "95% In 4d"], [24.4, 63.0, 2, "37% C 2s, 30% In 4d"], [29.3, 67.5, 2, "60% O 2s"], [84.8, 89.8, 6, "100% In 4p", "DFT's"], [127.9, 60.5, 2, "99% In 4s", "DFT's"], [279.5, 435.5, 8, "99% C 1s", "DFT's"], [521.7, 793.9, 2, "100% O 1s", "DFT's"]], "BEB_cross_section_Å²": {"8 eV": 0.0712, "10 eV": 0.453, "12 eV": 1.22, "15 eV": 3.1, "20 eV": 7.16, "30 eV": 12.9, "50 eV": 17.8, "70 eV": 18.9, "100 eV": 18.4, "200 eV": 14.9, "500 eV": 8.93, "1000 eV": 5.47}, "its_peak": {"eV": 75, "Å²": 18.9}, "BEB_rate_coefficient_for_Maxwellian_electrons_m³_per_s": {"kT = 2 eV": 7.1e-16, "kT = 3 eV": 4.7e-15, "kT = 5 eV": 2.7e-14, "kT = 10 eV": 1.3e-13}, "agreement": "Its first level, at 7.46 eV, is 2% above ωB97M-V's vertical ionisation energy. Its peak is 14% above that on Hartree–Fock's levels, and its rate at kT = 3 eV is 23% above theirs."}, "in_ωB97M-V": {"dipole_moment_D": 1.38, "mean_polarisability_Å³": 15.5}, "atoms_in_ωB97X-D3(BJ)_Å": "In 0.000 0.000 0.000; C 0.653 2.034 -0.458; H 0.831 2.136 -1.538; H 1.584 2.209 0.102; H -0.120 2.751 -0.147; C -0.060 -2.294 2.694; C 1.208 -2.121 1.858; C 1.320 -3.193 0.775; O 1.287 -0.825 1.308; H -0.082 -3.272 3.203; H -0.953 -2.227 2.047; H -0.125 -1.502 3.456; H 2.079 -2.229 2.535; H 0.449 -3.141 0.097; H 1.353 -4.207 1.207; H 2.232 -3.039 0.178", "run_times": ["ωB97X-D3(BJ) relaxations of a neutral species, with its vibrations, and its single points in four functionals and with spin–orbit coupling, and its ions at that structure, its Hartree–Fock orbitals and its dipole in small fields, in PySCF (16 atoms): 760 s on 8 vCPUs (AMD EPYC).", "ωB97X-D3(BJ) single points of a neutral and its cation, with the neutral's Hartree–Fock orbitals and G0W0 levels, in PySCF (16 atoms): 105 s on 8 vCPUs (Intel Xeon)."]}